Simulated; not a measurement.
{"formula": "SrGa2O4", "space_group": "Ama2", "property": "relaxed structure and formation energy", "method": {"name": "r²SCAN", "program": "dft", "known_error": "On oxides and halides in our tests, it missed measured formation enthalpies by 0.07 eV per atom and volumes by 1% on average. Its competing phases and elements may have used any of our builds. Put on one zero, their energies agreed within 0.13 meV per atom in nine of ten, but about one magnetic run in fifty ended in another state."}, "notes": ["A learned potential took the relaxation's first steps, and DFT finished it. No distortion of lower symmetry was looked for, except any that an order of spins or orbitals brings, so the crystal may be unstable against one.", "The hull is built from a list of measured and predicted phases of these elements, in the same method. Most of those were relaxed by a learned potential and then loosely by DFT, which in a few left the potential's cell as it was.", "A label such as O1 counts that element's sites, in the structure's order.", "The formation energy is relative to fcc Sr (ferromagnetic in r²SCAN, unlike the real metal; the moments lower that metal by about 8 meV per Sr atom), α-Ga and O₂ molecules.", "The gap in r²SCAN is typically 20 to 30% too narrow, by our tests."], "structure": {"cell": {"a": 8.59, "b": 8.982, "c": 5.317}, "sites": [["Sr", "4b", 0.25, 0.0053, 0], ["Ga", "8c", 0.0524, 0.1767, 0.4589], ["O", "4a", 0, 0, 0.3057], ["O", "4b", 0.25, 0.2195, 0.343], ["O", "8c", 0.0544, 0.1711, 0.8029]], "relaxed_in": "r²SCAN", "before_relaxation": {"source": "a calculated one from the Open Quantum Materials Database", "space_group": "Ama2", "cell": {"a": 8.502, "b": 9.057, "c": 5.289}, "sites": [["Sr", "4b", 0.25, 0.0019, 0], ["Ga", "8c", 0.0516, 0.1765, 0.4596], ["O", "4a", 0, 0, 0.3034], ["O", "4b", 0.25, 0.2221, 0.3358], ["O", "8c", 0.0557, 0.1691, 0.8071]]}}, "values": {"formation_energy_eV_per_atom": -2.432, "energy_above_hull_meV_per_atom": 28, "cohesive_energy_eV_per_atom": 5.12, "band_gap_eV": 3.42, "gap_is_direct": true, "least_direct_gap_eV": 3.42, "density_g_per_cm3": 4.71, "volume_Å3_per_atom": 14.65, "magnetic_order": "none", "dimensions_of_bonding": 3, "is_polar": true, "nearest_neighbours_Å": {"Ga–O": 1.83, "Sr–O": 2.48}, "neighbours": {"Sr": "8 O (6 at 2.48 to 2.70 and 2 at 3.23 Å) [2 more O at 3.80 Å]", "Ga": "4 O (1 at 1.83, 2 at 1.84 and 1 at 1.85 Å) [GaO₄ tetrahedron, angles 99 to 118°]", "O1": "2 Ga at 1.84 Å (127° apart) and 2 Sr at 2.69 Å", "O2": "2 Ga at 1.85 Å (134° apart) and 2 Sr at 2.65 and 2.70 Å", "O3": "2 Ga at 1.83 and 1.84 Å (115° apart) and 2 Sr at 2.48 and 3.23 Å"}, "shortest_distances_of_other_pairs_Å": {"Ga–Ga": 3.1, "Sr–Ga": 3.35}, "lowest_mixture_of_other_formulas": [{"formula": "Sr3Ga4O9", "space_group": "P-1", "share_of_atoms": 0.571, "formation_energy_eV_per_atom": -2.548, "structure_is_from": "the Materials Project"}, {"formula": "SrGa4O7", "space_group": "C2/c", "share_of_atoms": 0.429, "formation_energy_eV_per_atom": -2.302, "structure_is_from": "the Materials Project"}], "energy_above_that_mixture_meV_per_atom": 11}, "measured": ["Measured on SrGa2O4 (phase not stated): optical gap 4.7 eV (optical absorption).", "Measured on SrGa2O4 (P21/c): volume 14.42 Å³/atom (diffraction)."], "notes_on_the_results": {"notes": ["Through its 8 O, Sr shares faces with 2 Sr, edges with 4 Ga, and corners with 2 Sr and 8 Ga. Through its 4 O, Ga shares edges with 2 Sr, and corners with 4 Sr and 4 Ga (Ga–O–Ga 115 to 134°).", "The crystal lies 28 meV per atom above another structure of this formula, one from the Materials Project in space group P2_1/c. That structure has a formation energy of −2.460 eV per atom and 14.1 Å³ per atom, and is listed with 56 atoms in its primitive cell. On its own mesh of k-points, that structure's gap is 3.4 eV in r²SCAN. The Materials Project or the COD lists a sample in that space group.", "No moments survive from a start with parallel spins.", "The band gap is direct, at Γ."]}, "run_times": {"relaxation_and_ground_state": ["The learned potential PET-MAD, first guess at the structure, which DFT may not use (14 atoms): 12 s on 4 vCPUs (AMD EPYC).", "r²SCAN single point, 2 runs (14 atoms): 23 s (48 k-points, spin-polarised) and 24 s (180 k-points) on 4 vCPUs (AMD EPYC).", "r²SCAN relaxation (14 atoms, 48 k-points, 4 steps): 23 s on 4 vCPUs (AMD EPYC).", "r²SCAN single point with band energies, 2 runs (14 atoms, 48 k-points): 13 s (bands at 4 k-points) and 24 s (bands at 55 k-points) on 4 vCPUs (AMD EPYC).", "Together these used 7.9 vCPU-minutes."]}}